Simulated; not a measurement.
{"formula": "RbTbO2", "space_group": "R-3m", "property": "refractive index and optical absorption", "method": {"name": "r²SCAN by independent particles, moved to HSE06's gap, without excitons, local fields, phonons or spin–orbit coupling", "program": "our DFT code", "known_error": "We have no test with 4f electrons held in the core, and in our tests on 54 other crystals with direct gaps over 1.2 eV, it missed the refractive index measured below the gap by 3% on average."}, "notes": ["The 4f electrons of Tb are held in the core, so every transition from or to them is missing, and the real crystal can absorb light below these onsets.", "Coordinates of k are in the reciprocal axes of the conventional cell.", "The remaining notes are on the crystal's structure and ground state.", "Tb is calculated as trivalent, with its 4f electrons held in the core, so their moment and levels are left out. Its PAW file is pslibrary's, regenerated with an added f projector that was set by agreement with VASP.", "Tb's filled 4f level can really lie above the anions' bands, and narrow the gap greatly.", "The gap in r²SCAN is usually too narrow, unless a real 4f level lies inside it."], "values": {"refractive_index_at_long_wavelengths": 1.84, "electronic_permittivity": 3.37, "refractive_index_at_589_nm": 1.86, "refractive_index_at_589_nm_by_polarisation": {"across c": 1.89, "along c": 1.82}, "birefringence_at_long_wavelengths": 0.067, "birefringence_at_589_nm": 0.071, "abbe_number": 41, "onset_of_direct_absorption_at_1_per_μm_eV": 5.21, "onset_above_band_gap_eV": 0.17, "onset_of_direct_absorption_at_10_per_μm_eV": 5.5, "direct_absorption_at_589_nm_per_μm": 0, "efficiency_of_an_ideal_solar_cell_0.5_μm_thick_by_direct_absorption_percent": 0.0}, "structure": {"cell": {"a": 3.502, "c": 19.548}, "sites": [["Rb", "3a", 0, 0, 0], ["Tb", "3b", 0, 0, 0.5], ["O", "6c", 0, 0, 0.2256]], "relaxed_in": "r²SCAN", "starting_structure": "a calculated one, made by putting other elements into a structure from the Materials Project or the Crystallography Open Database and relaxing it with the learned potential PET-OMat"}, "ground_state": {"method": "r²SCAN", "program": "our DFT code", "energy_above_hull_meV_per_atom": 0, "magnetic_order_without_4f_moments": "none"}, "notes_on_the_results": {"notes": ["Every transition is moved up by 1.00 eV, which makes the least direct gap 5.21 eV, as in HSE06. The band gap in HSE06 is 5.04 eV, and without phonons nothing is absorbed between the two.", "The transition across r²SCAN's least direct gap, at the zone-boundary point k = (0, 0.5, 1), is weak: its Kane energy 2|p|²/m is 0.86 eV, as a mean over polarisations (0.48 across c and 1.6 along c). The first transition at that point whose mean Kane energy is 1 eV or more lies 2.71 eV higher.", "Up to 12 eV, the mean ε₂, smoothed by 0.1 eV, has peaks of 3.2 at 7.9 eV and 4.8 at 9.7 eV.", "The onsets share the error of HSE06's gap. In our tests on crystals other than halides to which it gave 4 to 6 eV, HSE06 missed 14 measured band gaps by 0.4 eV on average, nearly always too narrow, and 28 edges of absorption by as much, either way."]}, "run_times": {"this_property": ["Our DFT code, HSE06 single point with band energies (4 atoms, 81 k-points, bands at 4 k-points): 20 s on 16 vCPUs (Intel Xeon).", "Our DFT code, r²SCAN single point with independent-particle optics (4 atoms, 256 k-points, 36 bands, k·p interpolation between the k-points): 21 s on 4 vCPUs (Intel Xeon).", "Our DFT code, r²SCAN single point with independent-particle optics (4 atoms, 256 k-points, 1 k-point for the optics, 14 empty bands): 7 s on 4 vCPUs (Intel Xeon).", "Together these used 7.2 vCPU-minutes."]}}